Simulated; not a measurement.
{"formula": "LuNiOsSi2", "space_group": "I-4m2", "property": "Mössbauer parameters", "of": {"nucleus": "189Os"}, "method": {"name": "r²SCAN", "program": "dft", "known_error": "These runs use's own PAW data, which differ from the ground state's."}, "notes": ["The parameters are for atoms at rest. Velocities are for the γ ray of 36.2 keV. The coupling is eQVzz, for the ground level's tabulated quadrupole moment Q of +860 mb (Stone, IAEA, INDC(NDS)-0833, 2021).", "The isomer shift is against a source of ¹⁸⁹Ir, from the density at the nucleus by a straight line that is fitted to the measured shifts of 5 sites. So few sites, none of them in an alloy, make the known error itself unsure, and three of them are complex ions, which we calculated in salts of our own choice. We haven't compared this nucleus's calculated couplings with measured ones.", "Spin–orbit coupling is left out, which can move the gradients at and beside Lu and Os. In our tests it moved some heavy elements' by next to nothing, and Bi's in Bi₂Se₃ by over half."], "values": {"sites": {"Os": {"isomer_shift_mm_per_s": -0.19, "quadrupole_coupling_mm_per_s": -5.05, "Vzz_1e21_V_per_m2": -7.09, "asymmetry": 0, "Vzz_axis": "along c"}}}, "structure": {"cell": {"a": 3.921, "c": 9.905}, "sites": [["Lu", "2a", 0, 0, 0], ["Ni", "2c", 0, 0.5, 0.25], ["Os", "2d", 0, 0.5, 0.75], ["Si", "4e", 0, 0, 0.3787]], "relaxed_in": "r²SCAN", "starting_structure": "a calculated one, made by putting other elements into a structure from the Materials Project or the Crystallography Open Database and relaxing it with the learned potential PET-OMat"}, "ground_state": {"method": "r²SCAN", "program": "dft", "energy_above_hull_meV_per_atom": 2, "magnetic_order": "none"}, "notes_on_the_results": {"notes": ["By Löwdin's projections in the DFT code, Os's d orbitals hold 7.30 electrons, and dxy + dx²−y² − (dxz + dyz)/2 − dz² is −0.06, with z along the axis of Vzz. These counts move charge from anions to cations, so they compare only between sites with like neighbours, and to about 0.03 electron. A positive imbalance makes Vzz more positive, but uneven p orbitals, which aren't counted, often outweigh it."]}, "run_times": {"this_property": ["r²SCAN single point with electric field gradients (5 atoms, 5,400 k-points): 28 s on 4 vCPUs (Intel Xeon).", "r²SCAN single point with electric field gradients on a coarser k-mesh as a check (5 atoms, 3,087 k-points): 43 s on 4 vCPUs (Intel Xeon).", "r²SCAN single point (5 atoms, 1,125 k-points): 26 s on 4 vCPUs (Intel Xeon).", "Together these used 6.5 vCPU-minutes."]}}